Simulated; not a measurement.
{"formula": "BaZr(AsO4)2", "space_group": "C2/m", "property": "lattice thermal conductivity", "of": {"temperature_K": 300}, "method": {"name": "harmonic phonons by finite displacements in r²SCAN", "program": "Our DFT code for the forces and phonopy 4.13 for the interpolation, with our own scripts for the force constants and sums", "known_error": "In our tests of r²SCAN, 11 of 136 crystals with a measured structure had an imaginary mode, and in 7 crystals whose lowest mode was at 20i to 73i cm⁻¹, VASP's lay within 9 cm⁻¹ of it."}, "notes": ["Wavevectors q are in the reciprocal axes of the conventional cell.", "The remaining notes are on the crystal's structure and ground state.", "The gap in r²SCAN is typically 20 to 30% too narrow, by our tests."], "caution": "Some of these results are doubtful; see the notes after them.", "values": {"conductivity_W_per_m_K": null}, "structure": {"cell": {"a": 8.633, "b": 5.59, "c": 7.992, "beta": 93.53}, "sites": [["Ba", "2a", 0, 0, 0], ["Zr", "2c", 0, 0, 0.5], ["As", "4i", 0.3689, 0, 0.7183], ["O", "4i", 0.233, 0, 0.5587], ["O", "4i", 0.3069, 0, 0.9104], ["O", "8j", 0.0199, 0.2527, 0.3067]], "relaxed_in": "r²SCAN", "starting_structure": "a calculated one from the Materials Project"}, "ground_state": {"method": "r²SCAN", "program": "our DFT code", "energy_above_hull_meV_per_atom": 0, "magnetic_order": "none"}, "notes_on_the_results": {"notes": ["No conductivity was calculated, since the Boltzmann equation needs every phonon to be real.", "There are imaginary modes at 4 of the 6 wavevectors that were calculated. The lowest calculated mode is 43i cm⁻¹ at q = (1, 0, 1/2). It has 69% of its kinetic energy on Ba and 29% on O, and moves the atoms mostly along b. Ba moves furthest. So the crystal would distort at 0 K, unless zero-point motion prevents it. Heat can make such a structure stable, which harmonic phonons can't show."]}, "run_times": {"this_property": ["Our DFT code, r²SCAN single point, 101 runs: from 16 s (12 atoms, 64 k-points) to 47 s (24 atoms, 32 k-points) on 4 vCPUs (AMD EPYC), summing to 56 min.", "Our DFT code, r²SCAN DFPT permittivity and Born charges with their ground state (12 atoms, 48 k-points, further k-points of its own for the field's response): 11 s on 16 vCPUs (AMD EPYC).", "phonopy, phonon spectrum and thermal properties from given force constants (12 atoms): 7 s on 4 vCPUs (Intel Xeon).", "phonopy, phonon density of states from given force constants (12 atoms): 3 s on 4 vCPUs (Intel Xeon).", "Together these used 3.8 vCPU-hours."]}}